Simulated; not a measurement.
{"formula": "Am2ClF6", "space_group": "C2/m", "property": "relaxed structure and formation energy", "method": {"name": "r²SCAN", "program": "dft", "known_error": "On compounds of Pa to Cm in our tests, with or without rVV10, it missed over 50 measured formation enthalpies by 0.07 to 0.08 eV per atom and 147 volumes by 2.2% on average."}, "notes": ["DFT took every step of the relaxation. No distortion of lower symmetry was looked for, except any that an order of spins or orbitals brings, so the crystal may be unstable against one.", "The values with spin–orbit coupling rest on a further run, with no atom moved and the spins started along c. All the others leave it out. With Pa to Cm we haven't tested the coupling's effect on the formation energy against measurement, and it can differ much between functionals and between programs.", "The hull is built from a list of measured and predicted phases of these elements, in the same method. Most of those were relaxed by a learned potential and then loosely by DFT, which in a few left the potential's cell as it was.", "In our tests the cohesive energies of Th to Cm missed by up to 1 eV per atom.", "The density takes Am's mass number as 243.", "A label such as F1 counts that element's sites, in the structure's order.", "Nearly all the compounds of Am from which the hull is built are copies of like elements' compounds, so a missing competing phase is likelier than usual.", "A partly filled 5f shell has several states in r²SCAN, and a calculation can end in one that is up to 0.1 eV per atom above the lowest, with another gap and another ranking of the magnetic orders. An order of the 5f electrons can distort a crystal far more here than it really does: in our tests it strained a cubic one by 3.5%. In our tests against measurement, r²SCAN bound trivalent americium too weakly, by about 0.8 eV for each Am atom, and tetravalent by 0.4. So it can make americium divalent where it really isn't.", "The moments on americium are the spins alone, without the orbital moment, which opposes the spin and is usually as large or larger. The real moments on americium, and their order, may be quite different, or they may vanish.", "Americium has no stable isotope, so this crystal is radioactive.", "r²SCAN can give a metal moments that are too large, or that the real one lacks, and can choose the wrong order."], "caution": "Some of these results are doubtful; see the notes after them.", "structure": {"cell": {"a": 8.216, "b": 9.252, "c": 4.056, "beta": 117.53}, "sites": [["Am", "4g", 0, 0.2926, 0], ["Cl", "2a", 0, 0, 0], ["F", "4i", 0.3343, 0, 0.808], ["F", "8j", 0.1654, 0.2846, 0.6712]], "relaxed_in": "r²SCAN", "before_relaxation": {"source": "a guess, made by putting other elements into another crystal's structure, with its cell estimated from like compounds, by learned potentials and a fit to DFT's volumes", "space_group": "Immm", "cell": {"a": 4.146, "b": 7.416, "c": 9.426}, "sites": [["Am", "4i", 0, 0, 0.2914], ["Cl", "2a", 0, 0, 0], ["F", "4h", 0, 0.1667, 0.5], ["F", "8l", 0, 0.3333, 0.2139]]}}, "values": {"formation_energy_eV_per_atom": -3.507, "energy_above_hull_meV_per_atom": 89, "cohesive_energy_eV_per_atom": 4.75, "band_gap_eV": 0.0, "states_at_fermi_level_per_eV_per_atom": 0.5, "unenhanced_sommerfeld_coefficient_mJ_per_K2_per_mol_of_atoms": 1.17, "density_g_per_cm3": 7.72, "volume_Å3_per_atom": 15.19, "magnetic_order": "ferromagnetic", "kind_of_order_is_decided_in_this_method": false, "net_moment_μB_per_formula_unit": 11.0, "formation_energy_with_spin_orbit_eV_per_atom": -3.57, "band_gap_with_spin_orbit_eV": 0.0, "states_at_fermi_level_with_spin_orbit_per_eV_per_atom": 0.72, "dimensions_of_bonding": 3, "is_polar": false, "nearest_neighbours_Å": {"Am–F": 2.27, "Am–Cl": 2.71}, "neighbours": {"Am": "8 F at 2.27 to 2.54 Å and 1 Cl at 2.71 Å", "Cl": "2 Am at 2.71 Å (180° apart)", "F1": "2 Am at 2.27 Å (115° apart)", "F2": "3 Am (1 at 2.30, 1 at 2.42 and 1 at 2.54 Å)"}, "shortest_distances_of_other_pairs_Å": {"Am–Am": 3.84}, "lowest_mixture_of_other_formulas": [{"formula": "AmF3", "space_group": "P6_3cm", "share_of_atoms": 0.889, "formation_energy_eV_per_atom": -4.032, "structure_is_by_analogy": true}, {"formula": "Cl2", "space_group": "Cmce", "share_of_atoms": 0.111, "formation_energy_eV_per_atom": -0.108, "structure_is_from": "the Materials Project"}], "energy_above_that_mixture_meV_per_atom": 89}, "notes_on_the_results": {"notes": ["The states at the Fermi level are averaged over about 0.1 eV. Its bands overlap so little that this average may be what gives it most of them, so they and the Sommerfeld coefficient are only rough.", "The crystal's relaxation began in space group Immm with 9 atoms in the primitive cell, and didn't keep that symmetry.", "Through its 1 Cl and 8 F, Am shares edges with 7 Am, and a corner with 1 Am.", "The formation energy is relative to distorted double hcp Am (antiferromagnetic in r²SCAN, unlike the real metal), Cl₂ molecules and F₂ molecules.", "No other structure of this formula was found to lie lower.", "The magnetic order is undecided, since the lowest states are too close to rank with confidence.", "Any gap is under 0.05 eV, as the valence and conduction bands touch or nearly do. They are at most 0.03 eV apart. r²SCAN puts the filled 5f levels of americium too high and the empty ones too low, which can close a gap, and then makes its magnetic order unreliable. Such salts are usually insulators, so the real crystal may well have a gap.", "Spin–orbit coupling's change in the states at the Fermi level is so large that it may come from a sharp peak in the density of states, and is then unreliable."]}, "run_times": {"relaxation_and_ground_state": ["r²SCAN single point, 8 runs (spin-polarised): from 10 s to 24 s (both of those: 9 atoms, 144 k-points, light settings) on 4 vCPUs (AMD EPYC), summing to 2.0 min.", "r²SCAN single point, 18 runs (spin-polarised): from 7 s (18 atoms, 72 k-points, light settings) to 2.1 min (36 atoms, 48 k-points, light settings) on 16 vCPUs, summing to 14 min.", "r²SCAN relaxation, 5 runs (spin-polarised): from 42 s (9 atoms, 288 k-points, 9 steps) to 41 min (36 atoms, 72 k-points, 10 steps) on 16 vCPUs, summing to 57 min.", "r²SCAN single point with band energies, 2 runs (9 atoms, 720 k-points, spin-polarised): 65 s (bands at 22 k-points) and 93 s (bands at 427 k-points) on 16 vCPUs (Intel Xeon).", "r²SCAN single point with density of states (9 atoms, 144 k-points, 1,152-point k-mesh for the density of states, spin-polarised): 35 s on 16 vCPUs (Intel Xeon).", "r²SCAN+SOC single point with density of states (9 atoms, 144 k-points, 1,152-point k-mesh for the density of states): 4.7 min on 16 vCPUs (Intel Xeon).", "Together these used 21 vCPU-hours."]}}